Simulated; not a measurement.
{"formula": "Sr3In8Ga3", "space_group": "Immm", "property": "optical response and colour of a metal", "method": {"name": "r²SCAN", "program": "dft", "known_error": "In our tests on 21 metals, its reflectance near 633 nm missed the measured one by 4 percentage points in the median, but by 19 to 28 in copper, TiN and AuAl₂, and in an earlier test by 38 in VN."}, "notes": ["The spectrum is that of independent particles, without local fields or spin–orbit coupling. The free electrons' damping isn't calculated, but taken as 0.1 eV. The transitions between bands are smeared by 0.1 eV, and their lifetimes, which would smooth peaks and dips, are left out.", "A reflectance is a flat surface's at normal incidence, and the colour is that of its mirror reflection in daylight. They and ε are means over polarisations. The film is free-standing and has that mean ε, and the sunlight is AM1.5G. The sphere is far smaller than the wavelength, and a value for a range is a mean over photon energy. The dip is the lowest clear local minimum from 390 to 750 nm, and its place is only rough.", "The lowest plasmon is taken as the first energy at which ε₁ rises through zero with an ε₂ under 2, or under 5 if that zero is sharp. The strongest peak of energy loss can lie far higher. Over 8 eV ε₁ often grazes zero, so the plasmon can be many eV wide, and another zero could have counted. Its energy hasn't been tested against measurement."], "structure": {"cell": {"a": 4.883, "b": 11.188, "c": 13.635}, "sites": [["Sr", "2a", 0, 0, 0], ["Sr", "4i", 0, 0, 0.3186], ["In", "8l", 0, 0.2797, 0.1365], ["In", "8l", 0, 0.3704, 0.3436], ["Ga", "2d", 0.5, 0, 0.5], ["Ga", "4h", 0, 0.195, 0.5]], "relaxed_in": "r²SCAN", "starting_structure": "a calculated one from the Alexandria database"}, "values": {"unscreened_plasma_energy_of_free_electrons_eV": 4.35, "least_unscreened_plasma_energy_over_polarisations_eV": 4.17, "polarisation_of_plasmon_and_onset": "none, as they are those of the mean ε", "lowest_plasmon_eV": 11.35, "interband_onset_eV": null, "reflectance_percent": {"450 nm": 68, "550 nm": 67, "633 nm": 62, "650 nm": 62}, "permittivity_at_633_nm": {"ε1": -6.0, "ε2": 26}, "dip_in_reflectance": {"wavelength_nm": 650, "reflectance_percent": 62}, "interband_ε2": {"0.5 eV": 94, "0.75 eV": 68, "1 eV": 46, "1.25 eV": 37, "1.5 eV": 29, "2 eV": 26, "3 eV": 13, "5 eV": 3.4}, "plasmonic_quality_−ε1/ε2_at_633_nm": 0.23, "colour_CIELAB": {"L*": 85, "a*": -2, "b*": -2, "C*": 3}, "sunlight_absorbed_by_an_opaque_piece_percent": 31, "daylight_through_a_10_nm_film_percent": 16, "width_of_hyperbolic_range_eV": 0.0, "absorption_of_a_small_sphere_in_water_um2_per_um3": {"400 to 700 nm": 12, "700 to 1350 nm": 4.0}, "mean_interband_ε2_from_800_to_2500_nm": 51}, "ground_state": {"method": "r²SCAN", "program": "dft", "energy_above_hull_meV_per_atom": 67, "magnetic_order": "none"}, "notes_on_the_results": {"notes": ["The free electrons' plasma energy is 4.35 eV (4.6 along a, 4.2 along b and 4.2 along c). With the transitions between bands, the lowest plasmon lies at 11.35 eV, where the mean ε₁ rises through zero and ε₂, with the free electrons' part, is 0.18.", "The mean ε₂ of the transitions between bands is already over 1 at 0.3 eV, the lowest energy that is looked at, so no onset is given. A clear window, in which it stays under 1 just above the plasmon, is looked for only where the plasmon lies under 5 eV.", "The absorption of a small sphere of it in water has no strong, clear peak between 0.5 and 5 eV, but rises to 132 μm² per μm³ by 5 eV. The sphere's plasmon needs ε₁ near −3.5 and a small ε₂."]}, "run_times": {"this_property": ["r²SCAN single point with independent-particle optics (14 atoms, 160 k-points, 80-point k-mesh for the optics, 205 bands, k·p interpolation between the k-points): 4.9 min on 4 vCPUs (Intel Xeon)."]}}